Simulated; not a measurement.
{"film": "amorphous Ga₂O₃", "gas": "O₂", "method": "Plane-wave PAW DFT in VASP 6.6.1, at Γ, in fixed periodic cells with one neutral molecule or atom of the gas. The learned potential PET-MAD-S 1.6, with D3, proposed the sites and paths, and chose the optimiser's steps. It knows no spin, so it was shown N₂ in place of O₂. The search can therefore miss places where O₂ takes an electron from the film or reacts with it. Any structure here was then relaxed on r²SCAN+rVV10's own forces, with a cutoff of 400 eV and VASP's standard PAW datasets for most non-metals. Those settings also gave the vibrations, and leave multiple bonds such as N₂'s about 1% too long. Energies are single points at those structures, with more accurate datasets and a cutoff of 600 eV, in r²SCAN+rVV10, rev-vdW-DF2, PBE0-D3(BJ) and r²SCAN. The last lacks long-range dispersion, and any of them may prefer another site or path than the first's. O₂ is held in its triplet. Energies have no zero-point or thermal term, unless they say so.", "cells": "The film is modelled by 6 periodic cells, with no surface, which were chosen from 8 for a low energy and a wide gap. First the learned potential PET-MAD-S 1.6 quenched them from the melt at a median of about 50 K/ps, with springs to keep hot anions from pairing. r²SCAN, in an earlier build of our DFT code, then aged each by keeping whichever of over 100 local disturbances lowered it, and r²SCAN+rVV10 relaxed it to zero stress. This case tried 5 of them, with their atoms relaxed again in VASP.", "check_against_measurements": "This case has no verdict of its own. r²SCAN+rVV10's medians, with zero-point energy, were compared with measurements by marks that were set beforehand. For He, Ne, H₂, O₂, Ar and N₂ in plain, melt-quenched amorphous SiO₂ they're 0.07 eV from silica glass's heats of solution on average, and five bind too strongly. That passes the mark of 0.1 eV, but is 64% of their mean size, so it shows little more than that they're small. SiO₂ of ordinary density that was built by bond switching does the same.", "known_errors": "These are in r²SCAN+rVV10, with percentages of the values' mean size. A case's cells scatter by 0.12 eV (33%) on average, as a standard deviation, so a median of five is itself rough. In cells of 22 films, nearly all of light elements, eight k-points, relaxing at the final settings, or single points in a second code (our DFT code) each moved the value by at most 0.006 eV (under 2%) on average, as did eight copies of the cell with one molecule, in the learned potential. A harder search from another seed found a site more than 0.05 eV lower in 1 of 30 cells, by 0.38 eV (57% of that one).", "film_alone": {"atoms_in_a_cell": {"Ga": 42, "O": 63}, "density_g_per_cm3": 5.38, "median_gap_at_Γ_eV": {"r²SCAN+rVV10": 2.44, "rev-vdW-DF2": 1.9, "PBE0-D3(BJ)": 4.38, "r²SCAN": 2.48}}, "definitions": "A cell's energy of solution is that of moving one molecule or atom from the vacuum to the lowest site found in that cell, and is negative where it binds. The gas has to stay whole, with no new covalent bond, though it may bind to a metal's ion, and H₂O, NH₃, HF and H₂ to any cation. The potential relaxed it from dozens of starts in each cell, and r²SCAN+rVV10 from the lowest few of those. A real film also has rare sites that cells so small lack, which could hold the first of a gas more tightly. The gas's vibrations are harmonic, with the film held. One whose force constant is negative or under 0.05 eV/Å² is listed as soft, and is raised to that wherever it's used. The film's strain energy is that of its atoms as they stand, with the gas taken away, minus the relaxed film's. Two of the film's atoms count as bonded up to 0.33 Å beyond their covalent radii's sum, but not a metal to a metal, Si or Ge, nor two cations that only share an edge. A bond is listed as broken or made only if their distance also changes by more than 0.5 Å.", "cells_with_a_value": 5, "free_gas_in_r²SCAN+rVV10": {"bonds_Å": [1.224], "wavenumbers_per_cm": [1640]}, "median_energy_of_solution_eV": {"r²SCAN+rVV10": 0.57, "rev-vdW-DF2": 0.79, "PBE0-D3(BJ)": 0.83, "r²SCAN": 0.92}, "methods_with_dispersion_agree": {"on_the_sign": true, "spread_eV": 0.26, "as_a_percent_of_r²SCAN+rVV10's": 46}, "r²SCAN+rVV10's_median_with_the_gas's_zero-point_energy_eV": 0.62, "by_cell": {"cell 1": {"energy_above_the_free_gas_eV": {"r²SCAN+rVV10": -0.06, "rev-vdW-DF2": 0.13, "PBE0-D3(BJ)": 0.18, "r²SCAN": 0.27}, "r²SCAN+rVV10": {"zero-point_energy_above_the_free_gas's_eV": 0.04, "gas's_wavenumbers_per_cm": [80, 120, 160, 160, 200, 1600], "gas's_bonds_Å": [1.226], "nearest_contacts_Å": "O···O 2.58, O···O 2.76, O···O 2.81, O···O 2.83, O···O 2.85, O···O 2.87", "gas's_Bader_charge": -0.07, "gas's_share_of_its_free_spin": 0.97, "from_its_centre_to_the_untouched_film's_nearest_atom_Å": 2.59, "film's_largest_move_Å": "O 0.17", "film's_strain_energy_eV": 0.05, "film's_bonds_changed": "none", "gas's_atoms_from_its_centre_Å": "O -0.24 -0.46 0.32; O 0.24 0.46 -0.32", "film's_atoms_within_4_Å_of_that_centre": "O 1.82 -1.97 0.02; O -2.29 -0.23 -1.51; O 2.18 0.18 1.94; O 0.92 -1.13 -2.59; O -2.26 1.59 1.32; O -0.61 0.67 2.93; Ga -2.94 0.99 -0.36; O 1.10 2.68 1.17; Ga 0.82 -0.37 3.03; Ga 2.46 -1.37 -1.59; Ga -0.56 2.41 2.09; Ga -2.70 -1.80 -0.71; O -2.88 -1.30 1.13; O 1.35 2.56 -1.87; O -1.40 -3.04 -1.25; Ga 2.84 -1.64 1.62; O 1.19 -2.18 2.73; Ga -0.16 -2.69 -2.56; Ga -2.44 0.15 2.80; Ga 1.18 3.73 -0.39; O 3.57 0.06 -1.68; Ga 2.77 2.06 1.97"}}, "cell 2": {"energy_above_the_free_gas_eV": {"r²SCAN+rVV10": 0.54, "rev-vdW-DF2": 0.79, "PBE0-D3(BJ)": 0.83, "r²SCAN": 0.89}, "r²SCAN+rVV10": {"zero-point_energy_above_the_free_gas's_eV": 0.05, "gas's_wavenumbers_per_cm": [120, 160, 170, 200, 260, 1570], "gas's_bonds_Å": [1.228], "nearest_contacts_Å": "O···O 2.39, O···O 2.50, O···O 2.54, O···O 2.58, O···Ga 2.66, O···O 2.74", "gas's_Bader_charge": -0.13, "gas's_share_of_its_free_spin": 0.95, "from_its_centre_to_the_untouched_film's_nearest_atom_Å": 2.37, "film's_largest_move_Å": "O 0.44", "film's_strain_energy_eV": 0.28, "film's_bonds_changed": "none", "gas's_atoms_from_its_centre_Å": "O 0.19 0.10 0.57; O -0.19 -0.10 -0.57", "film's_atoms_within_4_Å_of_that_centre": "O 2.48 0.62 0.10; O -1.52 1.64 1.54; O -1.90 -1.47 1.38; O 0.35 -2.79 -0.13; Ga -1.48 -2.40 -0.14; O 0.89 -1.67 2.26; O 0.12 2.93 -0.99; O -0.23 0.50 -3.08; Ga -2.71 0.19 1.68; Ga -0.89 3.07 0.52; O -2.45 -1.61 -1.46; Ga -1.97 -0.28 -2.67; Ga -0.66 2.20 -2.43; O 2.18 -1.42 -2.21; O 0.98 2.78 1.74; Ga -0.33 1.56 3.04; Ga 2.55 2.29 0.87; Ga 3.34 -0.71 1.06; Ga -0.91 -1.83 2.98; O -2.42 1.52 -2.23; O -3.59 0.44 0.04; Ga 1.07 -2.95 -1.81; Ga 3.36 0.10 -1.65; O -1.55 -0.03 3.43; Ga 0.92 -0.78 -3.59; O -0.14 -2.26 -3.07; O 1.12 0.58 3.62; Ga 1.42 -3.26 1.42"}}, "cell 3": {"energy_above_the_free_gas_eV": {"r²SCAN+rVV10": 0.57, "rev-vdW-DF2": 0.87, "PBE0-D3(BJ)": 0.9, "r²SCAN": 0.92}, "r²SCAN+rVV10": {"zero-point_energy_above_the_free_gas's_eV": 0.05, "gas's_wavenumbers_per_cm": [90, 130, 160, 260, 270, 1570], "gas's_bonds_Å": [1.228], "nearest_contacts_Å": "O···O 2.45, O···O 2.48, O···O 2.54, O···O 2.59, O···Ga 2.61, O···O 2.76", "gas's_Bader_charge": -0.12, "gas's_share_of_its_free_spin": 0.95, "from_its_centre_to_the_untouched_film's_nearest_atom_Å": 0.79, "film's_largest_move_Å": "O 1.82", "film's_strain_energy_eV": 0.26, "film's_bonds_changed": {"broken": {"Ga–O": 7}, "made": {"Ga–O": 7}}, "gas's_atoms_from_its_centre_Å": "O 0.38 -0.26 0.40; O -0.38 0.26 -0.40", "film's_atoms_within_4_Å_of_that_centre": "O 2.06 -0.50 -1.50; O 0.66 2.51 -0.27; O -1.83 -1.65 -0.96; O -1.43 -1.20 1.99; O -1.03 1.99 1.81; Ga 2.90 0.25 -0.06; Ga -0.35 -2.73 -1.09; Ga -1.19 0.47 2.71; Ga -1.17 2.87 0.25; O 2.51 1.15 1.48; O -3.23 0.20 0.26; Ga -2.79 -1.54 0.70; O 0.83 1.55 -2.81; O 0.35 -3.26 0.52; Ga -0.21 -2.60 2.15; Ga 1.70 2.80 1.21; O -1.87 2.52 -1.54; Ga -1.03 1.68 -2.94; O 1.40 -1.88 2.89; O 1.19 -2.86 -2.07; Ga 2.08 0.23 -3.18; Ga -2.81 -1.05 -2.39; Ga 2.83 -2.32 -1.25; O -1.80 0.06 -3.42; O 3.62 -1.39 0.25; Ga 1.18 3.25 -1.90"}}, "cell 4": {"energy_above_the_free_gas_eV": {"r²SCAN+rVV10": 0.57, "rev-vdW-DF2": 0.78, "PBE0-D3(BJ)": 0.89, "r²SCAN": 0.94}, "r²SCAN+rVV10": {"zero-point_energy_above_the_free_gas's_eV": 0.05, "gas's_wavenumbers_per_cm": [120, 150, 190, 210, 260, 1590], "gas's_bonds_Å": [1.225], "nearest_contacts_Å": "O···O 2.50, O···O 2.61, O···O 2.62, O···Ga 2.63, O···O 2.64, O···O 2.68", "gas's_Bader_charge": -0.09, "gas's_share_of_its_free_spin": 0.96, "from_its_centre_to_the_untouched_film's_nearest_atom_Å": 2.13, "film's_largest_move_Å": "O 0.48", "film's_strain_energy_eV": 0.31, "part_of_that_which_stays_once_the_film_is_relaxed_without_the_gas_eV": 0.04, "film's_bonds_changed": {"broken": {"Ga–O": 1}, "made": {"Ga–O": 1}}, "gas's_atoms_from_its_centre_Å": "O 0.30 -0.42 -0.33; O -0.30 0.42 0.33", "film's_atoms_within_4_Å_of_that_centre": "O 1.34 -0.97 1.88; O -1.30 0.55 -2.19; O -1.74 -2.03 -0.52; O 1.90 1.21 -1.62; Ga -1.14 -1.36 -2.32; Ga 0.42 1.02 -2.76; Ga -0.23 -1.20 2.76; O 0.17 3.11 -0.18; Ga 1.91 2.51 -0.30; O -3.14 0.45 0.19; O -2.00 -0.97 2.41; O -1.48 1.80 2.30; O 2.23 2.02 1.40; O 0.62 -0.92 -3.13; Ga 1.90 0.70 2.70; Ga 2.17 -2.40 1.07; O 3.19 -1.27 -0.19; O 1.02 -3.31 -0.18; Ga -0.80 -3.46 0.27; Ga -0.80 3.22 1.37; Ga -2.96 0.66 2.04; Ga 3.33 0.02 -1.52; Ga -3.36 -1.50 0.29; O 0.29 0.45 3.69; O -0.65 -3.17 2.12; Ga -2.27 2.09 -2.54"}}, "cell 5": {"energy_above_the_free_gas_eV": {"r²SCAN+rVV10": 0.57, "rev-vdW-DF2": 0.93, "PBE0-D3(BJ)": 0.79, "r²SCAN": 0.92}, "r²SCAN+rVV10": {"zero-point_energy_above_the_free_gas's_eV": 0.05, "gas's_wavenumbers_per_cm": [110, 150, 160, 240, 260, 1610], "gas's_bonds_Å": [1.222], "nearest_contacts_Å": "O···O 2.57, O···O 2.64, O···O 2.67, O···O 2.67, O···Ga 2.70, O···O 2.75", "gas's_Bader_charge": -0.08, "gas's_share_of_its_free_spin": 0.96, "from_its_centre_to_the_untouched_film's_nearest_atom_Å": 2.08, "film's_largest_move_Å": "O 0.50", "film's_strain_energy_eV": 0.39, "film's_bonds_changed": "none", "gas's_atoms_from_its_centre_Å": "O -0.12 -0.59 0.07; O 0.12 0.59 -0.07", "film's_atoms_within_4_Å_of_that_centre": "O 2.42 -0.37 0.56; O -1.72 0.18 -1.91; O -2.38 0.47 1.22; O 0.43 -1.03 2.64; Ga 2.64 1.46 0.38; Ga -0.43 1.11 -2.81; Ga -2.96 0.62 -0.53; O 0.81 -0.30 -2.97; O -0.60 -2.64 -1.58; O 1.80 1.55 2.09; O -1.13 2.89 0.83; Ga -2.09 -1.66 -2.01; Ga -0.55 -2.53 2.15; Ga 2.26 -1.09 2.25; Ga 0.55 2.90 1.64; O -0.22 2.75 -1.96; O 1.70 3.08 0.06; Ga 2.97 -1.88 -0.32; Ga -2.06 1.99 2.20; O 0.33 -3.48 0.93; Ga 0.86 -2.21 -2.75; O -2.35 -2.18 1.71; O 3.30 1.18 -1.35; O -3.45 -1.24 -0.84; O -0.47 2.16 3.14; Ga -1.51 3.44 -0.87; Ga -0.18 0.49 3.86"}}}, "run_times": ["r²SCAN+rVV10 relaxation and vibrations of the free gas, in VASP (2 atoms): 442 s on 16 vCPUs (AMD EPYC).", "single points in r²SCAN+rVV10, then rev-vdW-DF2, then r²SCAN, then PBE0-D3(BJ), in VASP, 16 runs (2 to 107 atoms): 340 to 8,531 s each on 16 vCPUs (AMD EPYC, Intel Xeon).", "r²SCAN+rVV10 relaxation of the film alone, in VASP, 14 runs (105 atoms): 362 to 3,496 s each on 16 vCPUs (AMD EPYC, Intel Xeon).", "the search for sites and paths with the learned potential PET-MAD-S 1.6, 5 runs (107 atoms): 5,036 to 10,012 s each on 16 vCPUs (AMD EPYC, Intel Xeon).", "r²SCAN+rVV10 relaxation of the gas at a site, in VASP, 10 runs (107 atoms): 729 to 1,531 s each on 16 vCPUs (AMD EPYC, Intel Xeon).", "r²SCAN+rVV10 search for the saddle at a top, in VASP, 28 runs (107 atoms): 1,393 to 20,398 s each on 16 vCPUs (AMD EPYC, Intel Xeon).", "r²SCAN+rVV10 relaxations from both sides of the highest top, in VASP, 5 runs (107 atoms): 3,338 to 21,661 s each on 16 vCPUs (AMD EPYC, Intel Xeon).", "single points in r²SCAN+rVV10, in VASP, 10 runs (105 atoms): 380 to 1,582 s each on 16 vCPUs (AMD EPYC, Intel Xeon).", "r²SCAN+rVV10 vibrations of the gas in the held film, in VASP, 10 runs (107 atoms): 2,350 to 3,493 s each on 16 vCPUs (AMD EPYC, Intel Xeon)."]}